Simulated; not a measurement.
{"formula": "InAl2N3", "space_group": "Cmc2_1", "property": "core-level shift in X-ray photoemission", "of": {"line": "In 3d", "reference": "indium, in space group 139"}, "method": {"name": "r²SCAN without spin–orbit coupling, with a core electron taken out of one atom in a supercell of 72 atoms, and the valence electrons relaxed (ΔSCF). Our own script subtracts the reference crystal's result", "program": "VASP 6.6.1, with our DFT code and pydefect 0.10.1 for a charged supercell's images", "known_error": "In our tests on 31 lines of mostly covalent crystals with a gap and no oxygen or halogen, it missed the measured shifts by 0.3 eV on average, usually too high, and by about 0.9 in diamond, AlN and ZnS, while in ionic oxides most shifts were about 1 eV too high."}, "notes": ["The hole leaves the supercell charged. The screening part includes a correction of +0.43 eV for its periodic images, with the electrons' permittivity of 5.0 to 5.2 that our DFT code gives in r²SCAN.", "Counted from the valence band's top, as the known error's measurements of such crystals are too, a shift tells as much of that top as of the atom's charge. Counted from the Fermi level, as most spectra are, the line would lie higher by up to that top's real distance from the conduction band. The top is r²SCAN's, whose error differs between kinds of state, so a small shift between two crystals with unlike tops may be the functional's.", "A positive shift is a higher binding energy than the reference's. The initial-state part is from the level's depth in the ground state, and the screening part is positive where the hole is screened less well than in the reference. Satellites, vibrations and surfaces are left out.", "The level's depth is from the crystal's own cell, and the screening part from two runs of the supercell with the same settings, with the hole and without. There the hole's atom is a species of its own, and the others may have softer PAW files.", "The reference was calculated at its measured structure.", "The remaining notes are on the crystal's structure and ground state.", "The gap in r²SCAN is typically 20 to 30% too narrow, by our tests."], "structure": {"cell": {"a": 9.76, "b": 5.612, "c": 5.199}, "sites": [["In", "4a", 0, 0.178, 0], ["Al", "8b", 0.1717, 0.3368, 0.4945], ["N", "4a", 0, 0.2014, 0.5799], ["N", "8b", 0.185, 0.3514, 0.13]], "relaxed_in": "r²SCAN", "starting_structure": "a calculated one from the Materials Project"}, "values": {"binding_energy_from_the_valence_band_top_eV": 442.81, "binding_energy_shift_eV": -1.09, "initial_state_part_eV": -2.37, "screening_part_eV": 1.28, "counted_from": "the valence band's top", "reference_counted_from": "the Fermi level"}, "ground_state": {"method": "r²SCAN", "program": "our DFT code", "energy_above_hull_meV_per_atom": 8, "magnetic_order": "none"}, "run_times": {"this_property": ["Our DFT code, r²SCAN DFPT permittivity and Born charges with their ground state (12 atoms, 120 k-points, further k-points of its own for the field's response): 9 s on 16 vCPUs (AMD EPYC).", "pydefect, image-charge correction: 2 s on 4 vCPUs (Intel Xeon).", "Its runs, timed or not, include those on its reference."]}}